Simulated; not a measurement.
{"formula": "Ba4P2O", "space_group": "I4/mmm", "property": "dielectric response", "method": {"name": "r²SCAN perturbation theory for the field, and r²SCAN+rVV10 finite displacements for the vibrations, at 0 K", "program": "dft", "known_error": "In our tests against measurements, in r²SCAN, electronic permittivities of main-group and closed-shell compounds were typically 4% too high (65 crystals)."}, "notes": ["In our tests on crystals that have gaps under 1.5 eV and no Pb or Bi, the electronic permittivity was up to 40% off.", "The indices and the reflectance, at normal incidence, hold well below the gap and above the vibrations, and the polarisability is by Clausius and Mossotti's relation. A single permittivity is a mean over directions, and the single index and the reflectance follow from the mean electronic permittivity. The principal indices are listed lowest first, and the birefringence is their spread.", "Tensors have x along a and y in the plane of a and b, and a Born tensor is that of the atom at its site's listed position, with a row for each direction of the field. An element's sites are numbered in the structure's order.", "The listed frequencies are harmonic, at Γ and transverse, with each degenerate set given once, and a negative one is imaginary. Stability away from Γ wasn't calculated."], "caution": "Some of these results are doubtful; see the notes after them.", "structure": {"cell": {"a": 5.099, "c": 16.866}, "sites": [["Ba", "4c", 0, 0.5, 0], ["Ba", "4e", 0, 0, 0.1768], ["P", "4e", 0, 0, 0.3647], ["O", "2a", 0, 0, 0]], "relaxed_in": "r²SCAN+rVV10", "starting_structure": "a calculated one from the Alexandria database"}, "values": {"static_permittivity": null, "electronic_permittivity": 7.33, "ionic_permittivity": null, "refractive_index": 2.71, "principal_refractive_indices": [2.646, 2.738, 2.738], "birefringence": 0.093, "reflectance_below_the_gap": 0.212, "electronic_polarisability_Å3_per_formula_unit": 35.5, "static_permittivity_tensor": null, "electronic_permittivity_tensor": [[7.5, 0, 0], [0, 7.5, 0], [0, 0, 7.0]], "born_charges_e": [{"site": "Ba1", "mean": 2.68, "tensor": [[2.9, 0, 0], [0, 2.9, 0], [0, 0, 2.25]]}, {"site": "Ba2", "mean": 2.6, "tensor": [[2.51, 0, 0], [0, 2.51, 0], [0, 0, 2.76]]}, {"site": "P", "mean": -3.7, "tensor": [[-3.71, 0, 0], [0, -3.71, 0], [0, 0, -3.68]]}, {"site": "O", "mean": -3.16, "tensor": [[-3.41, 0, 0], [0, -3.41, 0], [0, 0, -2.67]]}], "infrared_active_frequencies_cm-1": [-101, 6, 88, 106, 119, 197, 272], "permittivity_that_each_adds": null, "other_optical_frequencies_cm-1": [31, 60, 102, 118, 236], "highest_polar_longitudinal_frequency_cm-1": 323}, "ground_state": {"method": "r²SCAN+rVV10", "program": "dft", "energy_above_hull_meV_per_atom": 12, "magnetic_order": "none"}, "notes_on_the_results": {"notes": ["The least direct gap is only 0.92 eV in r²SCAN+rVV10, whose gaps are usually too narrow, so the electronic permittivity and the figures that grow with it may be too large. In our tests r²SCAN's ε∞ was 7% above measurement in GaAs, but 29% in Cu₂O, whose band edge has d states.", "The static permittivity is too unsure to count as a result. A vibration at Γ is imaginary, at 101i cm⁻¹, so in r²SCAN+rVV10 the crystal would distort, unless zero-point motion or heat holds it. The ions' response holds only at a minimum. Moving the atoms along the vibration at 101i cm⁻¹ would lower the space group to I4mm. From the electrons and the real vibrations alone, the static permittivity would be 1132 in the plane of a and b and 12.8 along c, with a mean of 759. That leaves out a polar vibration that came out imaginary or at zero, so a real crystal's value may be far higher for a field along that vibration's dipole.", "The lowest optical vibration's kinetic energy is 86% O and 11% Ba, and the highest one's 86% O and 14% Ba.", "By site, the lowest vibration's kinetic energy is 86% O and 11% Ba2.", "The structure's symmetry forbids piezoelectricity.", "The remaining notes are on the crystal's structure and ground state.", "The crystal lies 12 meV per atom above another structure of this formula, one from the Materials Project in space group Cmce.", "At its size, the gap in r²SCAN+rVV10 is typically 20 to 40% too narrow, by our tests, and can be under half the real one."]}, "run_times": {"this_property": ["r²SCAN+rVV10 finite-difference Γ-point phonons with their ground state (7 atoms, 100 k-points): 19 s on 16 vCPUs (AMD EPYC).", "r²SCAN DFPT permittivity and Born charges with their ground state (7 atoms, 100 k-points, 11×11×11 k-mesh for the density and further k-points of its own for the field's response): 42 s on 16 vCPUs (AMD EPYC).", "Together these used 16 vCPU-minutes."]}}